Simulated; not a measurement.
{"formula": "Rb3AgCo2Cl8", "space_group": "P-3m1", "property": "magnetic ground state among collinear orders", "method": {"name": "r²SCAN+U+rVV10 (U = 2.3 eV on Co)", "program": "dft", "known_error": "On oxides and halides with a U in our tests, it told rightly whether a magnet has a net moment or is an antiferromagnet in 158 of 184, missed measured ordered moments by 0.3 μB on average, and gave an order to 10 of 11 that really have none. Its competing phases and elements may have used any of our builds. Put on one zero, their energies agreed within 0.13 meV per atom in nine of ten, but about one magnetic run in fifty ended in another state."}, "notes": ["The moments are spins alone, and a site's is that within a sphere whose radius is about 0.4 of its atom's shortest bond.", "A label such as Cl1 counts that element's sites, in the structure's order.", "In our tests on five chlorides and bromides, the gap in r²SCAN with a U was up to 1.5 eV too narrow."], "caution": "Some of these results are doubtful; see the notes after them.", "structure": {"cell": {"a": 7.097, "c": 9.117}, "sites": [["Rb", "1a", 0, 0, 0], ["Rb", "2d", "1/3", "2/3", 0.3817], ["Ag", "1b", 0, 0, 0.5], ["Co", "2d", "1/3", "2/3", 0.7977], ["Cl", "2d", "1/3", "2/3", 0.0411], ["Cl", "6i", 0.1657, 0.8343, 0.6914]], "relaxed_in": "r²SCAN+U+rVV10 (U = 2.3 eV on Co)", "starting_structure": "a calculated one from the Alexandria database"}, "values": {"magnetic_order": "antiferromagnetic", "kind_of_order_is_decided_in_this_method": true, "net_moment_μB_per_formula_unit": 0.0, "site_moments_μB": {"Co": [2.55, -2.55], "Cl1": [0.04, -0.04], "Cl2": [0.04, -0.04]}, "list_of_orders": [{"order": "the ground state's order (spins opposed in 2/3 of the Co–Co pairs at 5.51 Å and 2/3 at 6.80 Å)", "energy_meV_per_magnetic_atom": -5.0}, {"order": "spins opposed in 1/3 of the Co–Co pairs at 5.51 Å and 2/3 at 6.80 Å", "energy_meV_per_magnetic_atom": -5.0}, {"order": "spins opposed in 2/3 of the Co–Co pairs at 5.51 Å and 1/3 at 6.80 Å", "energy_meV_per_magnetic_atom": -4.0}, {"order": "spins opposed in 1/3 of the Co–Co pairs at 5.51 Å and 1/3 at 6.80 Å", "energy_meV_per_magnetic_atom": -4.0}, {"order": "spins opposed in all of the Co–Co pairs at 5.51 Å and all at 6.80 Å", "energy_meV_per_magnetic_atom": -2.6}, {"order": "parallel spins", "energy_meV_per_magnetic_atom": 0}]}, "ground_state": {"method": "r²SCAN+U+rVV10", "program": "dft", "energy_above_hull_meV_per_atom": 34}, "notes_on_the_results": {"notes": ["By their coarse meshes of k-points, the list's energies can be several meV off.", "Spins are opposed in 2/3 of the Co–Co pairs at 5.51 Å and in 2/3 at 6.80 Å. The spins form alternating (102) layers, 3.7 Å apart.", "This is the lowest state found from nine collinear starts. The list's distances and energies, per Co, are from rougher runs with fewer k-points, on the structure relaxed from parallel spins. With the full k-points, and relaxed only where that promised a gain, this state lies 5.0 meV per Co below parallel spins. Relaxing this order promised next to no gain, so its structure is the one to which the parallel start relaxed. The list leaves out further states, from −2.4 up.", "The electrons with a U may settle in several states, and this is the lowest that a search found in this cell."]}}